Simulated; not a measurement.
{"formula": "In2As", "space_group": "P-3m1", "property": "relaxed structure and formation energy", "method": {"name": "r²SCAN+rVV10", "program": "dft"}, "notes": ["A learned potential took the relaxation's first steps, and DFT finished it. No distortion of lower symmetry was looked for, except any that an order of spins or orbitals brings, so the crystal may be unstable against one.", "The hull is built from a list of measured and predicted phases of these elements, in the same method. Most of those were relaxed by a learned potential and then loosely by DFT, which in a few left the potential's cell as it was.", "The states at the Fermi level are averaged over about 0.1 eV.", "The formation energy is relative to fcc In and grey As.", "Our list of phases has no other structure of this formula, so none was compared."], "values": {"formation_energy_eV_per_atom": -0.172, "energy_above_hull_meV_per_atom": 68, "cohesive_energy_eV_per_atom": 2.96, "band_gap_eV": 0.0, "states_at_fermi_level_per_eV_per_atom": 0.3, "unenhanced_sommerfeld_coefficient_mJ_per_K2_per_mol_of_atoms": 0.7, "density_g_per_cm3": 6.77, "volume_Å3_per_atom": 24.89, "magnetic_order": "none", "dimensions_of_bonding": 3, "is_polar": false, "nearest_neighbours_Å": {"In–As": 2.81}, "neighbours": {"In": "3 As at 2.81 Å and 3 In at 3.16 Å", "As": "6 In at 2.81 Å [AsIn₆ octahedron]"}, "lowest_mixture_of_other_formulas": [{"formula": "InAs", "space_group": "F-43m", "share_of_atoms": 0.667, "formation_energy_eV_per_atom": -0.36, "structure_is_from": "the Materials Project"}, {"formula": "In", "share_of_atoms": 0.333}], "energy_above_that_mixture_meV_per_atom": 68}, "structure": {"cell": {"a": 4.058, "c": 5.235}, "sites": [["In", "2d", "1/3", "2/3", 0.2969], ["As", "1a", 0, 0, 0]], "relaxed_in": "r²SCAN+rVV10", "before_relaxation": {"source": "a calculated one from the Alexandria database", "space_group": "P-3m1", "cell": {"a": 4.139, "c": 5.322}, "sites": [["In", "2d", "1/3", "2/3", 0.2935], ["As", "1a", 0, 0, 0]]}}, "notes_on_the_results": {"notes": ["Through its 3 As, In shares edges with 3 In, and corners with 9 In (In–As–In 92 to 180°).", "No moments survive from a start with parallel spins."], "on_the_method": {"known_error": "On compounds with a large volume per atom in our tests, it missed measured formation enthalpies by 0.06 eV per atom and volumes by 1.7% on average. Its competing phases and elements may have used any of our builds. Put on one zero, their energies agreed within 0.13 meV per atom in nine of ten, but about one magnetic run in fifty ended in another state."}}, "run_times": {"relaxation_and_ground_state": ["The learned potential PET-MAD, first guess at the structure, which DFT may not use (3 atoms): 13 s on 4 vCPUs (Intel Xeon).", "r²SCAN+rVV10 single point, 3 runs (3 atoms): from 6 s (525 k-points, light settings) to 8 s (525 k-points, spin-polarised, light settings) on 4 vCPUs (AMD EPYC), summing to 22 s.", "r²SCAN+rVV10 relaxation (3 atoms, 486 k-points, 5 steps): 13 s on 4 vCPUs (AMD EPYC).", "r²SCAN+rVV10 relaxation (3 atoms, 3,328 k-points, 5 steps): 16 s on 16 vCPUs (AMD EPYC).", "r²SCAN+rVV10 single point with band energies (3 atoms, 800 k-points, bands at 359 k-points): 9 s on 4 vCPUs (AMD EPYC).", "Together these used 8.1 vCPU-minutes."]}}